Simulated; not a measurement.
{"formula": "ScNbO4", "space_group": "P2/c", "property": "point defect", "of": {"defect": "interstitial H"}, "method": {"name": "DD-RSH-CAM supercell at one k-point, with the atoms relaxed from where r²SCAN left them after a search in PBEsol, and corrected for its size, with r²SCAN's changes of energy in a larger supercell of 240 atoms", "program": "VASP 6.6.1, with our DFT code for the band gap and the permittivities, and pydefect 0.10.1 for the correction", "known_error": "This sort of defect wasn't checked systematically, but donors' levels deeper than 0.1 eV were 0.4 eV from measured ones on average, and anion vacancies' 0.2 eV; those tests had no larger supercell and no relaxation in the hybrid."}, "notes": ["Charges from +1 to −3 were calculated, in a supercell of 96 atoms whose images lie 11.2 Å apart. There, at one mean-value k-point, away from Γ, VASP relaxed 26 defect structures with PBEsol, and then, with r²SCAN, the best at each charge that the defect held. A relaxation stops, often at its first step in the second functional, once it is predicted to gain under 4 meV more in the first or 8 meV in the second, and that gain is counted. One that runs out of steps may have up to 50 meV left. The size correction (after Kumagai and Oba) uses a static permittivity of 19 to 32 by axis.", "Only its likeliest places were calculated, so a lower one may have been missed. Only the nearest neighbours are listed, so longer bonds may be left out.", "The remaining notes are on the crystal's structure and ground state.", "In a wide-gap oxide of Ti, V, Nb, Ta, Mo or W, the gap in r²SCAN is typically 0 to 15% below the measured edge of absorption, by our tests."], "caution": "Some of these results are doubtful; see the notes after them.", "values": {"host_band_gap_eV": 6.3, "stable_charges": [1, 0], "further_charges_may_be_stable": true, "transition_levels": [{"charges": "+1/0", "above_valence_band_eV": 4.91, "below_conduction_band_eV": 1.39}], "capture_of_a_carrier": {"charge_before": 0, "captures": "hole", "zero_phonon_line_eV": 4.91, "relaxation_energy_eV": 1.13, "mean_phonon_energy_meV": 89, "huang_rhys_factor": 12.7, "classical_barrier_to_nonradiative_capture_eV": 3.16, "emission_peak_if_radiative_eV": 3.78, "emission_width_at_300_K_eV": 0.77}}, "structure": {"cell": {"a": 4.821, "b": 5.689, "c": 5.093, "beta": 91.08}, "sites": [["Sc", "2e", 0, 0.1824, 0.25], ["Nb", "2f", 0.5, 0.6838, 0.25], ["O", "4g", 0.236, 0.1144, 0.5928], ["O", "4g", 0.2815, 0.3937, 0.0621]], "relaxed_in": "r²SCAN", "starting_structure": "a calculated one from the Materials Project"}, "ground_state": {"method": "r²SCAN", "program": "our DFT code", "energy_above_hull_meV_per_atom": 0, "magnetic_order": "none"}, "notes_on_the_results": {"notes": ["VASP then relaxed the perfect cell and six of the defect's structures in DD-RSH-CAM, on the same lattice. The perfect cell's atoms moved by up to 0.03 Å, which gained 0.32 eV, and the defect's structures were given the same moves beforehand. The valence-band top is the perfect cell's highest level, moved by r²SCAN's step from its k-point to the true top. The gap of 6.30 eV is DD-RSH-CAM's by our DFT code on r²SCAN's structure, plus the 0.14 eV by which relaxing widened it at the cell's k-point. DD-RSH-CAM's share of exact exchange falls from 100% at short range to 20% at long range, which is the inverse of the crystal's electronic permittivity, and is half way between at 0.3 Å. Where a band edge is made of d levels whose shell isn't full, DD-RSH-CAM's gap can be far too wide: by 1 to 3 eV in the monoxides from MnO to NiO (Liu et al., 2020, J. Phys.: Condens. Matter 32, 015502). In our tests it is 0.7 eV too wide in TiO₂, whose shell is empty, and in LiCoO₂, whose cobalt has no moment, it is 6.5 eV where HSE06 gives 4.2.", "The study in r²SCAN has these doubts. A charge more negative than −1 would be unusual for this defect, and isn't counted. Its last electrons may be trapped on the host's atoms beside it. By this method an electron also traps itself in the perfect crystal, by 0.40 eV, so no more than the rest of its depth binds it to the defect. Whether a charge more negative than 0 is stable isn't known, since that turns on an energy that this method can't give. The hybrid started only from its structures, so a level beside a charge of −3 isn't settled here either.", "With r²SCAN, VASP also relaxed the states that are stable or nearly so in a larger supercell, of 240 atoms whose images lie 15.4 Å apart, and corrected them likewise. That changed their energies by −0.01 eV at +1, +0.01 eV at 0, 0.00 eV at −1, +0.04 eV at −2 and +0.08 eV at −3. DD-RSH-CAM wasn't run in that cell, and its energies at those charges are given the same changes.", "As the Fermi level rises through the gap, the defect's charge seems to go from +1 to 0, then −3. (+1/0) lies 4.91 eV above the valence-band top and 1.39 eV below the conduction-band bottom. (0/−3) isn't settled, and came out 5.55 eV above the valence-band top and 0.76 eV below the conduction-band bottom. It takes more than one electron at once (negative U), and there the charge −1 lies 0.46 eV higher and −2 lies 0.19 eV higher.", "Counting from the valence-band top, the study from r²SCAN's energies, in HSE06's gap of 5.1 eV, has (+1/0) at 4.36 eV; (0/−3) at 4.62 eV. That puts (+1/0) 0.77 eV and (0/−3) 0.50 eV below HSE06's conduction-band bottom. That study's energy at a charge of 0 isn't plain r²SCAN's, whose self-interaction tends to spread a carrier. The trapped electron's energy is taken from its orbital, as calculated in the same structure without that carrier. Not all of that study's levels are settled.", "At a charge of +1, it has 1 O at 0.98 Å. At a charge of 0, with one unpaired electron and 88% of the atoms' spin on one Nb, it has 1 O at 0.98 Å. At a charge of −3, it has 2 Nb at 1.88 to 2.06 Å, 2 O at 2.04 to 2.16 Å and 1 Sc at 2.20 Å, and one O atom has moved 0.9 Å away from it.", "At a charge of −1 it can rearrange, but the best such structure that was found misses being stable by 0.46 eV where it comes nearest: it has 1 Nb at 1.74 Å, 2 O at 2.00 to 2.03 Å and 1 Sc at 2.08 Å.", "The defect's own relaxation in DD-RSH-CAM gained 0.05 eV at +1, 0.06 eV at 0, 0.04 eV at −1, 0.15 eV at −2 and 0.07 eV at −3. With self-interaction taken out, the study in r²SCAN traps an electron 0.77 eV from the conduction-band bottom, at a charge of 0. Methods can differ by half an eV or more on such a carrier, even on one structure.", "From H₂ gas at 1000 K and 1 bar, whatever else that would form, H⁺ costs −3.35 eV with the Fermi level at the valence-band top.", "At a charge of 0 the defect can capture a hole from the valence-band top, which frees 4.91 eV. The atoms then move, by 1.6 amu^½ Å in mass-weighted distance, and give 1.13 eV to phonons, so the emission peaks at 3.78 eV. Of that relaxation, 0.28 eV is the correction for the cell's size, mostly for the ions' polarisation beyond it. The motion and its forces are only those within the cell. By the forces that set off that motion, the phonons' mean energy is 89 meV, and so the Huang–Rhys factor is 13. That makes the band 0.75 eV wide at half its height in the cold, and 0.77 eV at 300 K. The two states' parabolas cross 3.2 eV up, which is the classical barrier to capture without light. Any error in DD-RSH-CAM's gap passes into these energies. Stiff modes rule the phonons' mean energy, so the Huang–Rhys factor is a lower bound. This hybrid's light wasn't checked against measurement."]}, "run_times": {"this_property": ["Our DFT code, r²SCAN DFPT permittivity and Born charges with their ground state (12 atoms, 72 k-points, further k-points of its own for the field's response): 8 s on 16 vCPUs (AMD EPYC).", "Our DFT code, RPA@r²SCAN dielectric matrix at one q-point with its ground state (12 atoms, 4 k-points, 1,253 empty bands, 150 eV screening cutoff): 18 s on 16 vCPUs (AMD EPYC).", "Our DFT code, DD-RSH-CAM single point (12 atoms, 40 k-points): 40 s on 16 vCPUs (AMD EPYC).", "Our DFT code, DD-RSH-CAM's screened stand-in single point with band energies (12 atoms, 40 k-points, bands at 12 k-points): 88 s on 16 vCPUs (AMD EPYC).", "Our DFT code, r²SCAN single point (12 atoms, 72 k-points): 7 s on 4 vCPUs (AMD EPYC).", "Our DFT code, HSE06 single point with band energies (12 atoms, 40 k-points, bands at 12 k-points): 70 s on 16 vCPUs (AMD EPYC).", "Our DFT code, r²SCAN single point with band energies (12 atoms, 144 k-points, bands at 4 k-points): 11 s on 4 vCPUs (AMD EPYC).", "Our DFT code, r²SCAN DFPT Γ-point phonons, permittivity and Born charges with their ground state (12 atoms, 72 k-points, further k-points of its own for the field's response): 17 s on 16 vCPUs (AMD EPYC).", "pydefect, finite-size charge corrections, 45 runs: 2 to 4 s each on 4 vCPUs, summing to 1.8 min.", "Its runs, timed or not, include those on the perfect crystal, and the semilocal search for the defect's structures."]}}